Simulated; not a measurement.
{"title": "Ir dissolved in OsAl", "series": ["Guests in OsAl, on the Al site", "Guests in OsAl, on the Os site", "Ir in intermetallic compounds, on a host atom's site"], "method": "Plane-wave PAW DFT in our DFT code, in a neutral periodic cell of the ideal crystal, of fixed size, at 0 K, with no zero-point energy or spin–orbit coupling. The learned potential PET-MAD-S 1.6 proposed starting structures, and gives none of the values. r²SCAN relaxed them with quicker settings: a 2×2×2 k-mesh, a smearing of 0.2 eV, coarser grids, larger cores for a host's late metals, and plane waves that fade out around 390 eV. r²SCAN's energies are single points at those structures, on a 5×5×5 mesh (interpolated from a coarser one) with that cutoff at 570 eV and a search for lower electronic and magnetic states, and are extrapolated from a smearing of 0.1 eV to none. PBEsol, RPBE and optB86b-vdW gave single points on the coarse mesh, with spin only where r²SCAN has moments and with those structures stretched to each one's own lattice, and take r²SCAN's correction for the mesh.", "definitions": "A solution energy is that of putting one guest atom in the crystal, and is positive where that costs energy. The guest comes from face-centred cubic Ir. A removed host atom goes to a reservoir at either of two limits. Each is where the host meets that pure element (hexagonal close-packed Os; face-centred cubic Al) or, if that comes first, where the other element's vacancies cost nothing. Each method has its own limits, which are named as in r²SCAN. These are outer bounds, which ignore antisites, the host's other compounds and any that the guest would form. A relaxation volume is by how much the defect would swell a free crystal, from the cell's pressure. The strain energy is roughly what that swelling would take off the solution energy, and hasn't been taken off. A route's highest saddle includes the making of any vacancy, and so is its activation energy in equilibrium, along its easiest direction. Routes and sites that aren't listed aren't compared, and may be lower.", "known_errors": "These solution energies haven't been checked against measurements. In compounds, activation energies were on average 51% off the measured ones, and 9 of 10 were too high. That misses our mark for the values. In tests, a final mesh 1.6 times as dense moved 9 solution energies by 0.03 eV on average (0.9% of their size, and 0.06 eV at most). Cells of twice the size moved 15 solution energies by 0.05 eV on average (1.4% of their size, and 0.19 eV at most). VASP in our DFT code's place moved 9 solution energies by 0.01 eV on average (0.3% of their size, and 0.03 eV at most).", "doubts": ["Some of these results are doubtful; see the notes after them."], "host": {"name": "OsAl", "structure": "CsCl type", "space_group": "Pm-3m (221)", "r²SCAN lattice constants, Å": [2.998, 2.998, 2.998], "r²SCAN bulk modulus, GPa": 253, "supercell": "108 sites, at least 12.72 Å from their images", "formation energy, eV per atom": {"r²SCAN": -0.44, "PBEsol": -0.35, "RPBE": -0.36, "optB86b-vdW": -0.37}, "r²SCAN mean Bader charges, e": {"Os": -2.29, "Al": 2.29}, "r²SCAN chemical potentials, in eV from the pure elements'": {"Os-rich": {"Os": 0.0, "Al": -0.89}, "Al-rich": {"Os": -0.89, "Al": 0.0}}}, "sites": {"on the Os site": {"solution energy, eV": {"against pure Os": {"r²SCAN": -1.34, "PBEsol": -1.26, "RPBE": -1.23, "optB86b-vdW": -1.24}, "Os-rich": {"r²SCAN": -1.34, "PBEsol": -1.26, "RPBE": -1.23, "optB86b-vdW": -1.24}, "Al-rich": {"r²SCAN": -2.22, "PBEsol": -1.97, "RPBE": -1.95, "optB86b-vdW": -1.97}}, "agreement": "r²SCAN, PBEsol, RPBE and optB86b-vdW put its value against pure Os from -1.34 to -1.23 eV, a spread of 8% of r²SCAN's value.", "in r²SCAN": {"guest's nearest atoms' distances, Å": {"Al": [2.6, 2.6, 2.6, 2.6, 2.6, 2.6, 2.6, 2.6], "Os": [3.0, 3.0, 3.0, 3.01, 3.01, 3.01]}, "guest's Bader charge, e": -2.34, "guest's Bader volume, Å³": 23.0, "guest's moment, μB": 0.0, "relaxation volume, Å³": -0.2, "those distances in the perfect crystal, Å": {"Al": [2.6, 2.6, 2.6, 2.6, 2.6, 2.6, 2.6, 2.6], "Os": [3.0, 3.0, 3.0, 3.0, 3.0, 3.0]}, "guest's distance from the site, Å": 0.0, "largest move of a host atom, Å": 0.01, "strain energy of the fixed cell, eV": 0.0, "atoms around the guest (x y z from it, Å)": "Al -1.50 -1.50 -1.50; Al -1.50 -1.50 1.50; Al 1.50 1.50 1.50; Al 1.50 -1.50 1.50; Al -1.50 1.50 1.50; Al 1.50 -1.50 -1.50; Al -1.50 1.50 -1.50; Al 1.50 1.50 -1.50; Os 0.00 0.00 -3.00; Os 0.00 0.00 3.00; Os -3.00 0.00 0.00; Os 0.00 -3.01 0.00; Os 0.00 3.01 0.00; Os 3.01 0.00 0.00"}}, "on the Al site": {"solution energy, eV": {"against pure Al": {"r²SCAN": 2.09, "PBEsol": 2.06, "RPBE": 1.97, "optB86b-vdW": 2.08}, "Os-rich": {"r²SCAN": 1.2, "PBEsol": 1.36, "RPBE": 1.24, "optB86b-vdW": 1.34}, "Al-rich": {"r²SCAN": 2.09, "PBEsol": 2.06, "RPBE": 1.97, "optB86b-vdW": 2.08}}, "agreement": "r²SCAN, PBEsol, RPBE and optB86b-vdW put its value against pure Al from 1.97 to 2.09 eV, a spread of 6% of r²SCAN's value.", "in r²SCAN": {"guest's nearest atoms' distances, Å": {"Os": [2.61, 2.61, 2.61, 2.61, 2.61, 2.61, 2.61, 2.61], "Al": [3.0, 3.01, 3.01, 3.02, 3.02, 3.02]}, "guest's Bader charge, e": -0.31, "guest's Bader volume, Å³": 15.0, "guest's moment, μB": 0.89, "relaxation volume, Å³": 3.0, "those distances in the perfect crystal, Å": {"Os": [2.6, 2.6, 2.6, 2.6, 2.6, 2.6, 2.6, 2.6], "Al": [3.0, 3.0, 3.0, 3.0, 3.0, 3.0]}, "guest's distance from the site, Å": 0.0, "largest move of a host atom, Å": 0.03, "strain energy of the fixed cell, eV": 0.01, "atoms around the guest (x y z from it, Å)": "Os -1.51 -1.50 -1.51; Os -1.51 -1.51 1.51; Os 1.51 -1.50 1.51; Os 1.51 -1.50 -1.51; Os -1.51 1.51 1.51; Os 1.51 1.51 -1.50; Os -1.51 1.51 -1.51; Os 1.51 1.51 1.51; Al 0.00 0.00 -3.00; Al 0.00 0.00 3.01; Al 0.00 -3.01 0.00; Al -3.02 0.00 0.00; Al 3.02 0.00 0.00; Al 0.00 3.02 0.00"}}}, "compared": {"Os-rich": {"lowest of these sites": {"r²SCAN": "Os site", "PBEsol": "Os site", "RPBE": "Os site", "optB86b-vdW": "Os site"}, "each route's highest saddle over the guest on its lowest site, eV": {"by Os vacancies": {"r²SCAN": 4.34, "PBEsol": 4.41, "RPBE": 4.01, "optB86b-vdW": 4.18}, "by Al vacancies": {"PBEsol": 8.42, "RPBE": 7.76, "optB86b-vdW": 8.05}}, "lowest of these routes": {"r²SCAN": "by Os vacancies", "PBEsol": "by Os vacancies", "RPBE": "by Os vacancies", "optB86b-vdW": "by Os vacancies"}}, "Al-rich": {"lowest of these sites": {"r²SCAN": "Os site", "PBEsol": "Os site", "RPBE": "Os site", "optB86b-vdW": "Os site"}, "each route's highest saddle over the guest on its lowest site, eV": {"by Os vacancies": {"r²SCAN": 3.45, "PBEsol": 3.71, "RPBE": 3.28, "optB86b-vdW": 3.45}, "by Al vacancies": {"r²SCAN": 11.14, "PBEsol": 10.54, "RPBE": 9.93, "optB86b-vdW": 10.26}}, "lowest of these routes": {"r²SCAN": "by Os vacancies", "PBEsol": "by Os vacancies", "RPBE": "by Os vacancies", "optB86b-vdW": "by Os vacancies"}}}, "notes_on_the_results": {"doubts": ["The route by Os vacancies has doubts, which its own record lists.", "The route by Al vacancies has doubts, which its own record lists."]}, "run_times": ["r²SCAN relaxation of the perfect supercell, in our DFT code (108 atoms): 31 s on 16 vCPUs (AMD EPYC).", "r²SCAN single points at the full cutoff, on the fine mesh with a search for lower electronic states, and on the coarse mesh, in our DFT code, 3 runs (108 atoms): 37 to 48 s each on one H100.", "single points in PBEsol, RPBE, optB86b-vdW, in our DFT code, 3 runs (108 atoms): 13 to 34 s each on one H100.", "relaxations of a reference crystal or molecule in each functional, in our DFT code, 8 runs (1 to 2 atoms): 6 to 20 s each on 8 vCPUs (AMD EPYC).", "a search for single sites' forms with the learned potential PET-MAD-S 1.6, which only proposes structures, 2 runs (108 atoms): 68 to 70 s each on 4 vCPUs (AMD EPYC).", "r²SCAN relaxations of one site, in our DFT code, 2 runs (108 atoms): 115 to 150 s each on 8 vCPUs (AMD EPYC 9755)."]}